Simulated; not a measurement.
{"formula": "Eu(SeO3)Br", "space_group": "Pnma", "property": "altermagnetism and spin splitting", "method": {"name": "r²SCAN", "program": "dft", "known_error": "Its classing of a given order agreed with a second analysis for all 137 antiferromagnets in our tests, so it is as sure as the calculated order and structure."}, "notes": ["These values belong to the calculated collinear order, which may well not be the real one, and another order would have others.", "The remaining notes are on the crystal's structure and ground state.", "r²SCAN puts Eu's filled 4f levels too high, which narrows the gap of a compound of divalent Eu or closes it, and its volume can be 5% too small. It also binds trivalent Eu too weakly, by about 0.6 eV for each Eu atom beyond its usual error, in our test against measurement.", "Beside the open 4f shell of trivalent Ce, Eu or Yb, the gap in r²SCAN usually opens at the 4f levels, and was 4 to 8 times too narrow in our tests on five oxides.", "r²SCAN can choose the wrong magnetic order, or give one to a crystal that really has none."], "caution": "The crystal's structure or ground state is in some doubt; see the notes after the results.", "values": {"is_altermagnet": false, "largest_spin_moment_within_a_sphere_μB": 5.98, "best_other_order_less_best_altermagnet_meV_per_magnetic_atom": -20}, "structure": {"cell": {"a": 7.508, "b": 7.079, "c": 9.171}, "sites": [["Eu", "4c", 0.1126, 0.25, 0.0295], ["Se", "4c", 0.2222, 0.25, 0.6352], ["Br", "4c", 0.4644, 0.25, 0.1737], ["O", "4c", 0.2612, 0.25, 0.8156], ["O", "8d", 0.1368, 0.575, 0.0738]], "relaxed_in": "r²SCAN", "starting_structure": "a guess, made by putting other elements into another crystal's structure, and relaxing or resizing it with learned potentials"}, "ground_state": {"method": "r²SCAN", "program": "dft", "energy_above_hull_meV_per_atom": 0, "magnetic_order": "antiferromagnetic", "kind_of_order_is_decided_in_this_method": false}, "notes_on_the_results": {"notes": ["In the calculated order, spins are opposed in half of the Eu–Eu pairs at 3.96 Å and in none at 5.52 Å. The real crystal's pattern can be another.", "It isn't an altermagnet, since a translation takes one spin's atoms to the other's, which makes the two spins' bands the same at every k-point. Of the orders that were searched, the best altermagnet lies 20 meV per Eu higher. That compares the best order of each sort on the structure and k-points of the search's rougher runs, and so leaves out what each gains by relaxing.", "The remaining notes are on the crystal's structure and ground state.", "Its Eu has a moment of about 6 μB, which marks it as trivalent, or nearly so. The real trivalent ion has no moment in its ground state, since its orbital moment, which is left out here, cancels its spin. r²SCAN also puts its one empty majority-spin 4f level at or just above the Fermi level, which closes any real gap or makes it far too narrow.", "The magnetic order is undecided, since the states that were compared may fill their orbitals differently.", "In its magnetic order, a distortion strains the crystal by up to 0.2% and shifts atoms by up to 0.03 Å, which is averaged out in the structure that is given."]}}